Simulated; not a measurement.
{"property": "binding of a point defect to a dislocation", "host": "AlP", "host_structure": "zinc-blende", "dislocation": "30° Shockley partial", "burgers_vector": "1/6⟨112⟩, 2.24 Å long", "line": "⟨110⟩", "glide_plane": "{111}", "core": "P core", "form": "glide set, with its core atoms paired along the line", "defect": "C in place of P", "series": ["Substitutes for P, and its vacancy, at the 30° Shockley partial (P core) in AlP, by defect", "C in place of P at the dislocations of AlP, by dislocation"], "definition": "The defect's energy in the perfect crystal less that at its best place found at the core, each over the same cell without it, so that a positive value means attraction. The defect is defined by the atoms added and removed, and may take any shape. The main value has the Fermi level at the middle of each method's own gap, and on each side the charge that HSE06 makes stable there, among those found. The cores' own bands keep their filling.", "cell": "A periodic cell of 576 atoms, 15.5 Å long along the line, has two straight dislocations of opposite sign, joined by a ribbon of intrinsic stacking fault. Each lies 19 Å from the nearest other, and the cell was strained to cancel its mean stress, except along the line. The two cores are chemically unlike, and can carry opposite charges, which shifts each one's electrostatic potential. One dislocation takes the defect.", "method": "Plane-wave PAW DFT in our DFT code, at 0 K, with no vibrations or spin–orbit coupling. Every run has a cutoff of 330 eV (the middle of its fade, and below the program's default for many elements) and Gaussian smearing of 0.01 eV. r²SCAN relaxed the structures, at its own lattice. The values in HSE06 and a dielectric-dependent r²SCAN hybrid (13.6% exact exchange, which is 1/ε∞ in r²SCAN) are single points on those. Each supercell's energy follows our DFT code's search for lower electronic states, magnetic ones included. The reference is a perfect supercell of 576 atoms with the same length along the line. Forces are under 0.02 eV/Å, at the k-point (¼, ¼, ¼). Charged cells have Kumagai and Oba's correction, with r²SCAN's static permittivity (a mean of 9.5), and the two cells are aligned by the potential at the atoms farthest from the cores. A charge counts only where our own test finds its carriers bound to the defect, and not spread through the cell or along a core. A carrier that only a hybrid's own relaxation would trap is missed.", "search": "At the core the learned potential PET-MAD made 62 relaxations, from unlike sites and from random leaps. At each charge of the main search another learned potential relaxed 42 starts. DFT relaxed 24 structures: the lowest of those and some sites picked for their strain or bonding, and at other charges its own lowest and some with a bond opened. The perfect crystal was searched likewise, with 3 in DFT.", "known_errors": "This kind of calculation missed its small check against measurements. In Si, r²SCAN binds neutral O 44% and neutral B 90% more strongly than measured, and neutral Au 53% more weakly, though measurements average over sites. A weaker check of sites, mostly against images of nitride alloys, passed with 9 of 10: in eight cases in GaN, AlN and diamond (four from one experiment) r²SCAN puts the solute on the observed side of the core, as its size alone would, and in GaN it picks the dislocation that gathers more Al, but not the one that gathers more Mg. Binding energies in other hosts, and the charge levels, are unchecked. In 15 repeats, a cell with 1.8 times the atoms changed r²SCAN's binding by 0.025 eV (3%) on average, and by up to 0.08 eV (20%) for a charged dopant in GaAs. In 5, a longer line changed it by 0.016 eV (1%) on average. In 29 random cases, two searches from different seeds, one twice as wide and neither with exchanges of atoms, gave main values within 0.05 eV in 25. For a vacancy and an interstitial in SiC they differed by 0.6 and 0.7 eV (19 and 66%). In 6 cases the energy at some charge differed by over 0.1 eV, so the other charges and the levels are less sure. On 67 bindings in 14 semiconductors, r²SCAN in VASP differed by 0.024 eV (2%) on average, and at most by 0.18 eV (43%), for Cu in InP. That leaves out five in which VASP ended in another spin state, and those in which it gave no value. In 58 tests of r²SCAN, PBEsol and RPBE on small cells, these settings gave forces within 0.5% of those at 600 eV with the default cores.", "doubts": ["A charged defect's binding here includes the electrostatic potential of a charged line, which depends on the distance to the other core, and in a real crystal on its screening.", "Some of these results are doubtful; see the notes after them."], "charge": {"at_the_core": -1, "in_the_perfect_crystal": -1}, "binding_energy_eV": {"r²SCAN": 0.57, "HSE06": 0.58, "dielectric-dependent r²SCAN hybrid": 0.6}, "agreement": "All find attraction. They span 0.03 eV, or 5% of their mean size.", "by_charge": {"+1": {"r²SCAN at the core": "changes the other dislocation's bonds, probably by passing carriers to it", "r²SCAN in the perfect crystal": "leaves holes in a band"}, "0": {"r²SCAN at the core": "changes the other dislocation's bonds, probably by passing carriers to it", "r²SCAN in the perfect crystal": "leaves holes in a band"}, "−1": {"r²SCAN at the core": "4 Al at 1.97–1.99 Å, 0.0 μB", "r²SCAN in the perfect crystal": "4 Al at 2.00 Å, 0.0 μB", "binding_eV": {"r²SCAN": 0.57, "HSE06": 0.58}}, "−2": {"r²SCAN at the core": "4 Al at 1.96–1.99 Å, 1.0 μB, but not stable while the clean core is neutral, so the core itself may hold these carriers", "r²SCAN in the perfect crystal": "not calculated"}, "−3": {"r²SCAN at the core": "4 Al at 1.96–1.99 Å, 0.0 μB, but not stable while the clean core is neutral, so the core itself may hold these carriers", "r²SCAN in the perfect crystal": "not calculated"}}, "charge_levels": {"about": "Transitions between the charges that count, in eV above the perfect crystal's valence edge, so with no shallow, hydrogen-like ones. HSE06 has only the charges that r²SCAN makes stable, or nearly so, in or near its gap, at the core or in the crystal. The core's are given only within the window in which the clean core stays neutral, as judged by the clean array's bands and by opening a bond to trap two carriers.", "r²SCAN": {"crystal's_gap": 1.92, "in_the_perfect_crystal": "none found", "window": [1.04, 1.38], "at_the_core": "none found", "binding_eV_with_the_Fermi_level_at_the_window's_ends": [0.57, 0.57]}, "HSE06": {"crystal's_gap": 2.28, "in_the_perfect_crystal": "none found", "window": [1.08, 1.72], "at_the_core": "none found", "binding_eV_with_the_Fermi_level_at_the_window's_ends": [0.58, 0.58]}}, "by_place": {"about": "r²SCAN's binding at each unlike place that it relaxed, with the charge −1 there and in the perfect crystal. It leaves out 2 where the defect didn't hold that charge or the other dislocation changed, which may be lower.", "columns": ["x from the core's middle (Å)", "y", "the clean site's volume (% over the crystal's)", "nearest atoms", "binding (eV)"], "rows": [[0.9, -3.9, -5.3, "4 Al at 1.97–1.99 Å", 0.57], [3.0, -0.6, -4.7, "4 Al at 1.97–2.00 Å", 0.42], [-3.5, -0.5, -4.5, "4 Al at 1.96–2.01 Å", 0.41], [-2.5, -3.8, -2.7, "4 Al at 1.97–2.01 Å", 0.38], [9.4, 8.9, 0.0, "4 Al at 2.00–2.01 Å", 0.01, "between the dislocations"], [-0.2, -0.8, 0.6, "1 P + 3 Al at 1.95–2.08 Å", 0.0], [-2.0, 2.6, 6.1, "4 Al at 2.02–2.03 Å", -0.19]]}, "structures_in_r²SCAN": {"about": "Of the main states. Atoms are given in Å from the guest, with z along the line, and at the core y normal to {111}. The crystal's nearest neighbours are 2.37 Å apart. A Löwdin charge depends on its basis, and suits only a comparison of the two places.", "clean_core": {"period_ang": 7.75, "in_7.75_ang_of_line": {"rings_of_3_4_5_or_7_atoms": {"5": 3}, "atoms_without_their_four_usual_neighbours": {"P bonded to 3 Al and 1 P": 2}}, "shortest_and_longest_bonds_ang": {"Al–P": [2.32, 2.46], "P–P": [2.28, 2.28]}, "least_and_greatest_bond_angle_deg": [90, 125]}, "at_the_core": {"ang_from_the_core's_middle": 4.0, "side": "the extra half-plane's (compressed)", "clean_site's_Voronoi_volume_percent_over_the_crystal's": -5.3, "clean_site's_neighbours": {"Al": 4}, "electron's_potential_energy_at_the_clean_site_over_the_far_atoms'_eV": -0.01, "nearest_atoms": "4 Al at 1.97–1.99 Å", "ang_off_its_site": 0.04, "host_atoms_that_moved_over_0.3_bonds": 0, "Lowdin_charge_e": -1.09, "moment_added_to_the_cell_muB": 0.0, "charge_correction_eV": 0.08, "atoms": ["C 0.00 0.00 0.00", "Al -1.01 0.70 -1.54", "Al -0.01 -1.97 0.01", "Al -0.96 0.69 1.59", "Al 1.84 0.75 -0.14", "P -1.10 3.08 1.16", "P -1.15 3.09 -1.10", "P 3.19 0.15 1.75", "P 1.05 -2.96 1.91", "P 1.06 -2.96 -1.92", "P -2.20 -2.97 0.13", "P -3.31 0.10 -1.69", "P -0.12 0.22 -3.79", "P 3.19 0.15 -2.06", "P -0.12 0.21 3.82", "P 2.13 3.18 -0.32", "P -3.27 0.12 2.09"]}, "in_the_perfect_crystal": {"nearest_atoms": "4 Al at 2.00 Å", "ang_off_its_site": 0.0, "host_atoms_that_moved_over_0.3_bonds": 0, "Lowdin_charge_e": -1.06, "moment_added_to_the_cell_muB": 0.0, "charge_correction_eV": 0.08, "atoms": ["C 0.00 0.00 0.00", "Al 0.00 -2.00 0.00", "Al 1.89 0.67 0.00", "Al -0.94 0.67 -1.64", "Al -0.94 0.67 1.64", "P 1.09 -3.10 1.88", "P -1.10 3.08 1.90", "P 1.09 -3.10 -1.88", "P -1.10 3.08 -1.91", "P -3.27 0.01 1.90", "P -2.17 -3.10 0.00", "P -3.27 0.01 -1.91", "P 2.20 3.08 0.00", "P 3.28 0.01 1.88", "P 3.28 0.01 -1.88", "P -0.01 0.01 3.79", "P -0.01 0.01 -3.79"]}}, "notes_on_the_results": {"doubts": ["In r²SCAN the clean cell would itself take up charge at that Fermi level, so the neutral line isn't the true reference there."]}, "run_times": ["r²SCAN relaxation of the host alone in the dipole's cell, with a search for lower electronic states, in our DFT code (576 atoms): 26 s on one H100.", "a search of a defect's sites and shapes, with the learned potential PET-MAD, 2 runs (576 atoms): 226 to 304 s each on 16 vCPUs (AMD EPYC 9755).", "r²SCAN relaxation of the defect in the dipole's cell, with a search for lower electronic states, in our DFT code, 24 runs (576 atoms): 26 to 124 s each on one H100.", "relaxations with a learned potential, and not DFT, 8 runs (576 atoms): 5 to 9 s each on one shared H100.", "r²SCAN relaxation of the host after the guest has left, in the dipole's cell, with a search for lower electronic states, in our DFT code, 2 runs (576 atoms): 49 to 112 s each on one H100.", "HSE06 single point of the defect in the dipole's cell, with a search for lower electronic states, in our DFT code, 2 runs (576 atoms): 50 to 59 s each on one H100.", "HSE06 single point of the host alone in the dipole's cell, with a search for lower electronic states, in our DFT code (576 atoms): 45 s on one H100.", "r²SCAN relaxation of carriers that the clean core traps, in the dipole's cell, with a search for lower electronic states, in our DFT code, 2 runs (576 atoms): 28 to 35 s each on one H100.", "HSE06 single point of carriers that the clean core traps, in the dipole's cell, with a search for lower electronic states, in our DFT code (576 atoms): 48 s on one H100.", "dielectric-dependent r²SCAN hybrid single point of the defect in the dipole's cell, with a search for lower electronic states, in our DFT code (576 atoms): 67 s on one H100.", "dielectric-dependent r²SCAN hybrid single point of the host alone in the dipole's cell, with a search for lower electronic states, in our DFT code (576 atoms): 65 s on one H100.", "r²SCAN relaxation of the host alone in the perfect supercell, with a search for lower electronic states, in our DFT code (576 atoms): 24 s on one H100.", "r²SCAN relaxation of the defect in the perfect supercell, with a search for lower electronic states, in our DFT code, 3 runs (576 atoms): 31 to 49 s each on one H100.", "HSE06 single point of the defect in the perfect supercell, with a search for lower electronic states, in our DFT code (576 atoms): 48 s on one H100.", "HSE06 single point of the host alone in the perfect supercell, with a search for lower electronic states, in our DFT code (576 atoms): 44 s on one H100.", "dielectric-dependent r²SCAN hybrid single point of the defect in the perfect supercell, with a search for lower electronic states, in our DFT code (576 atoms): 68 s on one H100.", "dielectric-dependent r²SCAN hybrid single point of the host alone in the perfect supercell, with a search for lower electronic states, in our DFT code (576 atoms): 68 s on one H100."]}